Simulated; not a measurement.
{"material": "amorphous Ta₅₇Ti₄₃ oxide", "nominal_atomic_percent": {"O": 69.56, "Ta": 17.35, "Ti": 13.09}, "how_its_cells_were_made": "The learned potential PET-MAD-S 1.6 cooled 6 melts of about 101 atoms (starting temperature 4100 to 4300 K) at 90 to 94 K/ps, with its pressure corrected to DFT's, to 45% of their starting temperature, and then to 300 K in a few ps. VASP, in r²SCAN+rVV10 without spin, then relaxed each glass's atoms and volume at 0 K. Springs kept the hot anions from pairing. So fast a quench leaves more disorder than a real glass has, and the composition may really crystallise or unmix.", "cell": "Number 5 of 6. One cell's values scatter about the glass's.", "atoms_in_the_cell": {"O": 71, "Ta": 18, "Ti": 13}, "structure": {"method": "A learned potential's quench, last relaxed in r²SCAN+rVV10 by our DFT code.", "cubic_cell_side_angstrom": 10.918, "positions_angstrom": {"O": [[7.49, 3.74, 10.29], [10.58, 5.37, 8.66], [7.96, 7.88, 1.41], [6.72, 10.3, 8.11], [3.97, 5.79, 1.54], [0.75, 3.56, 5.69], [9.37, 5.72, 2.84], [5.44, 9.55, 4.94], [9.17, 5.85, 5.72], [0.04, 2.9, 3.05], [2.51, 9.27, 5.55], [7.83, 6.05, 8.99], [4.38, 8.25, 7.54], [6.78, 7.92, 6.65], [1.38, 0.29, 9.56], [7.03, 5.41, 4.29], [10.25, 7.05, 10.71], [1.82, 1.57, 7.42], [8.06, 10.34, 2.75], [0.65, 9.2, 0.31], [9.72, 1.82, 1.01], [10.36, 2.52, 9.0], [1.56, 1.19, 4.65], [1.75, 2.89, 10.42], [9.63, 10.62, 8.52], [10.81, 8.24, 4.97], [4.16, 10.91, 6.9], [4.18, 1.23, 3.63], [3.8, 1.76, 9.0], [7.88, 3.69, 7.56], [1.94, 4.03, 7.99], [5.11, 4.48, 10.58], [2.98, 7.56, 3.12], [1.05, 5.71, 4.26], [1.09, 6.53, 1.92], [1.97, 4.04, 1.8], [0.77, 10.39, 6.81], [10.22, 0.4, 4.03], [8.46, 8.49, 9.74], [4.9, 9.76, 2.22], [6.96, 5.0, 1.63], [4.59, 6.98, 5.07], [2.82, 8.0, 0.32], [6.43, 5.42, 6.83], [5.26, 3.37, 8.06], [4.98, 3.6, 2.74], [3.16, 4.44, 4.33], [10.58, 4.06, 0.16], [3.72, 4.96, 6.71], [10.52, 8.71, 2.44], [9.3, 10.28, 0.32], [2.31, 9.97, 2.64], [2.38, 5.74, 10.07], [1.66, 8.56, 8.44], [7.08, 2.04, 1.53], [1.6, 6.62, 6.57], [9.0, 3.17, 4.82], [1.92, 1.29, 1.49], [3.59, 2.28, 5.94], [10.08, 1.53, 6.44], [6.83, 10.28, 0.3], [8.65, 9.67, 5.65], [4.37, 1.78, 0.86], [6.16, 3.09, 5.21], [3.42, 10.52, 10.9], [5.42, 7.72, 0.03], [8.09, 1.25, 10.05], [5.98, 7.57, 2.83], [8.51, 7.71, 4.11], [5.05, 6.08, 8.85], [9.88, 7.88, 7.42]], "Ta": [[1.61, 8.34, 1.89], [1.12, 8.42, 6.49], [1.08, 4.49, 9.59], [2.48, 5.48, 2.79], [5.46, 9.59, 6.83], [3.64, 0.36, 2.08], [4.15, 6.29, 10.67], [8.04, 10.33, 9.46], [9.45, 6.87, 9.0], [9.46, 9.7, 3.92], [0.01, 0.98, 7.93], [7.73, 4.17, 5.67], [6.52, 4.54, 8.74], [2.41, 0.39, 6.01], [2.01, 9.49, 10.02], [9.18, 2.84, 10.43], [5.94, 3.52, 1.18], [4.88, 6.45, 6.85]], "Ti": [[7.56, 6.28, 2.86], [4.56, 2.94, 4.42], [2.94, 1.45, 10.46], [6.23, 8.75, 1.24], [0.71, 2.7, 1.45], [10.72, 2.24, 4.74], [10.16, 6.39, 4.26], [1.91, 4.88, 5.82], [8.12, 0.53, 1.29], [3.51, 2.96, 7.63], [9.55, 8.48, 0.71], [8.45, 7.89, 6.03], [4.64, 8.31, 3.8]]}}, "density": {"method": "The volume that VASP's r²SCAN+rVV10 gave after the learned potential's quench.", "known_error": "It was 4% from the measured density (root mean square) in 45 oxide glasses and dense films.", "g_per_cm3": 6.4}, "thermal_conductivity": {"method": "Calculated by the harmonic theory of Allen and Feldman, in r²SCAN+rVV10 without spin, by our plane-wave PAW DFT code. That relaxed the cell's atoms again at its volume, to 0.003 eV/Å, and found its force constants by perturbation theory, at 500 eV and Γ. They were interpolated to 4×4×4 wavevectors, with the long-ranged forces of the Born charges. A mode's diffusivity sums its couplings to the others by the heat flux, and we gave that sum's delta function a Gaussian's standard deviation of 1.1 meV, which is four spacings of the lower half of the modes. The modes have Bose–Einstein statistics, and the structure is frozen at every temperature. Anharmonicity, the long free paths of sound waves, any electrons' heat and a film's interfaces are left out.", "known_error": "It usually reads low, and it failed its check on films. For about 55 bulk oxide glasses at room temperature, it gave a median 0.8 of the measured value, and 0.65 to 1.1 for eight in ten. About a quarter of those were measured as diffusivities, which we multiplied by our own heat capacities. For 19 oxide and nitride films the median was 0.8 too, but that range was 0.5 to 1.6, and it predicted the changes between one laboratory's films no better than assuming none. In–Zn and In–Ga–Zn oxides read 0.45 to 0.75, and no oxide of Hf or Zr could be checked. Other temperatures are nearly unchecked, and the cold values can be much lower still, as Si₃N₄'s was at 100 K.", "at_300_k_w_per_m_k": 0.806, "along_x_y_and_z_at_300_k_w_per_m_k": [0.802, 0.827, 0.789], "by_temperature_w_per_m_k": {"100 K": 0.379, "150 K": 0.538, "200 K": 0.655, "250 K": 0.742, "300 K": 0.806, "400 K": 0.891, "500 K": 0.941, "600 K": 0.972}}, "dielectric_response": {"method": "Perturbation theory in r²SCAN+rVV10 by our DFT code, on a shifted 2×2×2 mesh, with the ions' part from the harmonic modes at Γ. One soft mode can dominate that part in a cell.", "known_error": "These weren't themselves checked against measurements. In 356 oxide cells both constants were a median 2% above those of a method in VASP, whose static constant erred by about 25% against measured oxides. That one was 1.6 to 1.8 times too high for five of nine films with much La or Zr, and only 0.4 to 0.6 of the four highest measured constants, those of Nb₂O₅, SrTa₂O₆, LaLuO₃ and a bismuth borate.", "electronic_dielectric_constant": 4.82, "static_dielectric_constant": 25.9, "mean_born_charges_e": {"O": -2.59, "Ta": 6.37, "Ti": 5.34}}, "run_times": ["r²SCAN+rVV10 relaxation, perturbation theory with a field and Allen–Feldman sums in our DFT code (102 atoms): 620 s on 16 vCPUs (AMD EPYC)."]}